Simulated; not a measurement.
{"formula": "Ni3(BO3)2", "space_group": "Pnnm", "property": "relaxed structure and ground state", "method": {"name": "r²SCANh", "program": "dft", "in_general": "The crystal is relaxed with density functional theory in a plane-wave PAW code, using r²SCANh, a hybrid of r²SCAN with a tenth of exact exchange, with spin. DFT starts from a learned potential's guess (PET-MAD or PET-OMat) where that lies near the starting structure, and from the starting structure too where the guess goes far. A few collinear magnetic orders are tried wherever a moment survives, and the relaxation keeps the starting symmetry unless such an order lowers it. All this is at 0 K, for perfectly ordered crystals, without zero-point energy, spin–orbit coupling, a Hubbard U or long-range dispersion forces. Here r²SCAN relaxes each crystal first and searches its magnetic orders. r²SCANh then relaxes it again on a coarser k-mesh, and its energy is corrected to the usual mesh by the change that r²SCAN shows between the two. That leaves an error of about 2 meV per atom in an insulator, and up to 20 in a metal. Where both functionals give a crystal no moments and a gap of over 0.15 eV, and r²SCAN shows that the coarser mesh displaces its structure, that is corrected in the same way.", "caveats": ["Elemental Ni's magnetic order and energy are in doubt, since its d orbitals have several states. In our tests in HSE06, a ferromagnet of lower symmetry lay 0.05 eV per atom below the cubic one that was compared."]}, "notes": ["Elemental Ni's magnetic order and energy are in doubt, since its d orbitals have several states. In our tests in HSE06, a ferromagnet of lower symmetry lay 0.05 eV per atom below the cubic one that was compared."], "structure": {"cell": {"a": 4.447, "b": 5.387, "c": 8.271}, "sites": [["Ni", "2a", 0, 0, 0], ["Ni", "4f", 0, 0.5, 0.1835], ["B", "4g", 0.4577, 0.2537, 0], ["O", "4g", 0.2462, 0.6764, 0], ["O", "8h", 0.201, 0.7016, 0.3595]], "relaxed_in": "r²SCANh", "starting_structure": "a measured one from the Crystallography Open Database", "before_relaxation": {"space_group": "Pnnm", "cell": {"a": 4.459, "b": 5.396, "c": 8.297}, "sites": [["Ni", "2a", 0, 0, 0], ["Ni", "4f", 0, 0.5, 0.1843], ["B", "4g", 0.4561, 0.2551, 0], ["O", "4g", 0.2489, 0.6757, 0], ["O", "8h", 0.2012, 0.7011, 0.3601]]}}, "values": {"volume_Å3_per_atom": 9.01, "density_g_per_cm3": 4.92, "formation_energy_eV_per_atom": -2.01, "band_gap_eV": 4.24, "least_direct_gap_eV": 4.34, "magnetic_order": "antiferromagnetic", "net_spin_moment_μB_per_formula_unit": 0.0, "largest_atomic_spin_moment_μB": 1.71}, "measured": ["Measured at an unlisted temperature: a = 4.459 Å, b = 5.396 Å and c = 8.297 Å (Zeitschrift für Kristallographie 166, 129, 1984; COD 9011451). The relaxed volume is 0.8% smaller. In the measured cell, the relaxed fractional coordinates put every atom within 0.02 Å of its measured place."], "notes_on_the_results": {"notes": ["Relaxed Ni₃(BO₃)₂: space group Pnnm, 22 atoms in the primitive cell, 9.01 Å³ per atom, 4.92 g/cm³", "Neighbours: Ni1 has 6 O (2 at 2.06 and 4 at 2.07 Å) [NiO₆ octahedron, angles 68 to 112°]. Ni2 has 6 O (2 at 2.02, 2 at 2.10 and 2 at 2.12 Å) [NiO₆ octahedron, angles 82 to 105°]. B has 3 O (1 at 1.37 and 2 at 1.39 Å). O1 has 1 B at 1.37 Å and 3 Ni (1 at 2.06 and 2 at 2.10 Å). O2 has 1 B at 1.39 Å and 3 Ni (1 at 2.02, 1 at 2.07 and 1 at 2.12 Å). The shortest Ni–Ni distance is 3.04 Å.", "Formation energy: −2.010 eV per atom, from ferromagnetic fcc Ni (space group Fm-3m), α-rhombohedral B (space group R-3m) and O₂ molecules.", "Magnetism: antiferromagnetic, with no net moment. Spins are parallel out to 3.09 Å, and opposed in half of the Ni1–Ni2 pairs at 3.43 Å and in half of the Ni2–Ni2 pairs at 3.66 Å. The moments within atomic spheres, whose radii are about 0.4 of each atom's shortest bond and so grow with it, are Ni1 ±1.68; Ni2 ±1.71; O1 ±0.08; O2 ±0.09 and ±0.04 μB. r²SCAN searched the magnetic orders from 25 collinear starts, and its best with opposed spins was then relaxed in r²SCANh, as were parallel spins. In r²SCANh it lies 4.4 meV per Ni below them. In r²SCAN itself, the best order with opposed spins lies 8.9 meV per Ni below parallel spins.", "r²SCAN had relaxed the crystal to 9.03 Å³ per atom.", "Band gap (r²SCANh): 4.24 eV, indirect. The least direct gap is 4.34 eV. That is in the zone of the magnetic cell, which is twice as large as the crystal's primitive cell and folds its bands. On this structure r²SCAN's gap is 2.51 eV, and its least direct gap is 2.58 eV."]}, "run_times": {"this_calculation": ["r²SCAN single point, 22 runs: from 12 s (22 atoms, 36 k-points, light settings) to 2.1 min (44 atoms, 16 k-points, spin-polarised, light settings) on 4 vCPUs (AMD EPYC), summing to 17 min.", "r²SCAN single point, 12 runs (spin-polarised): from 11 s (44 atoms, 16 k-points, light settings) to 76 s (44 atoms, 120 k-points) on 16 vCPUs, summing to 5.4 min.", "r²SCAN relaxation, 2 runs (spin-polarised): 82 s (22 atoms, 48 k-points, 5 steps) and 3.6 min (44 atoms, 120 k-points, 4 steps) on 16 vCPUs (Intel Xeon).", "r²SCANh single point, 2 runs (44 atoms, 24 k-points, spin-polarised): 4.3 to 12 min each on 32 vCPUs.", "r²SCANh single point, 2 runs (22 atoms, 48 k-points, spin-polarised): 2.2 to 2.9 min each on 16 vCPUs (AMD EPYC).", "PBEsol+U single point, 2 runs (spin-polarised): 19 s (22 atoms, 18 k-points) and 26 s (44 atoms, 9 k-points) on 4 vCPUs (Intel Xeon).", "r²SCANh relaxation (44 atoms, 24 k-points, spin-polarised, 4 steps): 9.4 min on 32 vCPUs (AMD EPYC).", "r²SCANh relaxation (22 atoms, 48 k-points, spin-polarised, 4 steps): 5.8 min on 16 vCPUs (Intel Xeon).", "r²SCAN single point with band energies, 3 runs (44 atoms, 120 k-points, spin-polarised): from 49 s (bands at 17 k-points) to 87 s (bands at 66 k-points) on 16 vCPUs (AMD EPYC), summing to 3.7 min.", "r²SCANh single point with band energies (44 atoms, 24 k-points, bands at 5 k-points, spin-polarised): 13 min on 32 vCPUs (Intel Xeon).", "Together these used 28 vCPU-hours."]}}